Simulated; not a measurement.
{"formula": "V4O7", "space_group": "P-1", "property": "surface energy and work function", "of": {"face": "(1 3 4)", "termination": "3 O (out of 7 O), with half a plane of V at 0.27 Å, 4 O (out of 7 O) at 0.56 Å and 7 O at 1.60 Å beneath it as cut"}, "method": {"name": "r²SCAN on a slab", "program": "dft", "known_error": "In our r²SCAN tests on four faces of Fe and Ni, work functions were 0.25 to 1.0 eV too low, and Fe's mean surface energy matched measurement; other magnets' are untested."}, "notes": ["The slab was started in the crystal's magnetic order, and no other was tried at the face.", "The surface stress is rough: in our test on one face of a metal, it went from 0.8 to 1.9 N/m with the mesh and the thickness.", "The moments are sizes, for each element's outermost atoms, however deep those lie. Each is within a sphere whose radius is about 0.4 of its atom's shortest bond, so a change in that bond at the face changes the value by that alone.", "The cut isn't flat, but goes round some atoms.", "The cut breaks 16.3 V–O (1.88 to 2.09 Å) bonds per nm², for the two new faces together.", "The slab's atoms weren't shaken in DFT, so any distortion that orders the orbitals at the face may have been missed. In our tests with a U on six faces whose ions have a choice of orbitals, shaking lowered two surface energies, by 12 and 23%.", "The slab is bare and stoichiometric. A learned potential (PET-OMat) chose its cut and starting positions, from which r²SCAN relaxed it, with its middle held. A reconstruction may have been missed, and no other thickness was tried.", "The remaining notes are on the crystal's structure and ground state.", "Without a U, r²SCAN can turn an insulating oxide or halide with moments into a metal.", "r²SCAN can give a metal moments that are too large, or that the real one lacks, and can choose the wrong order."], "caution": "Some of these results are doubtful; see the notes after them.", "values": {"surface_energy_J_per_m2": 1.22, "work_function_eV": 4.47, "tensile_surface_stress_averaged_over_directions_N_per_m": 0.6, "outer_atoms_move_out_from_slab_middle_A": {"O": {"least": 0.02, "greatest": 0.19}}, "moment_within_spheres_of_topmost_atoms_μB": {"V": {"least": 0.79, "greatest": 1.2}}, "their_moment_within_spheres_in_the_crystal_μB": {"V": {"least": 0.99, "greatest": 1.29}}}, "structure": {"cell": {"a": 5.543, "b": 6.769, "c": 6.972, "alpha": 64.39, "beta": 70.29, "gamma": 75.18}, "sites": [["V", "2i", 0.191, 0.0973, 0.2554], ["V", "2i", 0.1852, 0.0934, 0.7586], ["V", "2i", 0.2816, 0.6263, 0.5871], ["V", "2i", 0.2856, 0.6232, 0.0848], ["O", "2i", 0.0247, 0.1719, 0.0203], ["O", "2i", 0.083, 0.3872, 0.2572], ["O", "2i", 0.1736, 0.776, 0.2975], ["O", "2i", 0.204, 0.9459, 0.5649], ["O", "2i", 0.3534, 0.3322, 0.5921], ["O", "2i", 0.402, 0.5329, 0.8384], ["O", "2i", 0.4748, 0.8958, 0.8619]], "relaxed_in": "r²SCAN", "starting_structure": "a measured one from the Crystallography Open Database", "slab": {"atoms": 154, "thickness_A": 11.4, "surface_cell": {"a": 8.8, "b": 15.77, "gamma": 77.2}}}, "ground_state": {"method": "r²SCAN", "program": "dft", "energy_above_hull_meV_per_atom": 0, "magnetic_order": "ferromagnetic"}, "notes_on_the_results": {"notes": ["In r²SCAN+U (U = 1 eV on V) the crystal has a gap of 0.28 eV. Here it's relaxed and cut without the U, which our slabs keep only for closed shells, or for magnets with a clear gap. The slab's d or f electrons may still have settled in other orbitals than the crystal's, which isn't checked directly.", "The remaining notes are on the crystal's structure and ground state.", "Learned potentials relaxed some other structures of this formula and put them higher, and DFT didn't calculate them, so one may still be lower."]}, "run_times": {"this_property": ["The learned potential PET-OMat, first guess at the structure, which DFT may not use (22 atoms): 14 s on 4 vCPUs (Intel Xeon).", "The learned potential PET-OMat, screening and relaxations of candidate slabs, 6 runs: from 9 s (at most 96 atoms) to 6.4 min (at most 96 atoms, 13 faces) on 16 vCPUs, summing to 16 min.", "r²SCAN relaxation in a fixed cell, 2 runs (44 atoms, 42 k-points, spin-polarised, cell with vacuum): 28 min (9 steps) and 50 min (17 steps) on 16 vCPUs.", "r²SCAN relaxation in a fixed cell, 3 runs (154 atoms, spin-polarised, cell with vacuum): from 99 min (15 k-points, 9 steps) to 3.9 h (12 k-points, 21 steps) on 32 vCPUs (AMD EPYC), summing to 7.5 h.", "r²SCAN single point, 5 runs (spin-polarised): from 7.4 min (22 atoms, 880 k-points) to 12 min (22 atoms, 1,000 k-points) on 16 vCPUs, summing to 46 min.", "r²SCAN single point, 3 runs (154 atoms, spin-polarised, cell with vacuum): from 38 min to 2.1 h (both of those: 25 k-points) on 32 vCPUs, summing to 3.6 h.", "Together these used 393 vCPU-hours.", "These runs were for 5 cuts of its faces together."]}}